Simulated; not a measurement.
{"formula": "La3MnN5", "space_group": "I4/mcm", "property": "band gap", "method": {"name": "HSE06, without phonons or spin–orbit coupling", "program": "The DFT code, with its own PAW data", "known_error": "In our tests on 44 magnetic insulators of 3d metals, HSE06 missed the measured gap, mostly an edge of absorption, by 0.7 eV on average, and was usually too wide."}, "notes": ["HSE06 can hold up moments and open a false gap in a compound that is really a metal, as many with one d electron or a mixed valence are.", "The remaining notes are on the crystal's structure and ground state.", "r²SCAN can give a metal moments that are too large, or that the real one lacks, and can choose the wrong order."], "values": {"band_gap_eV": 0.63, "gap_type": null, "least_direct_gap_eV": null, "sizes_of_the_largest_moments_within_atomic_spheres_μB": {"Mn": 0.98}}, "structure": {"cell": {"a": 6.886, "c": 11.136}, "sites": [["La", "4a", 0, 0, 0.25], ["La", "8h", 0.1762, 0.6762, 0], ["Mn", "4b", 0, 0.5, 0.25], ["N", "4c", 0, 0, 0], ["N", "16l", 0.1402, 0.6402, 0.3433]], "relaxed_in": "r²SCAN", "starting_structure": "a calculated one from the Alexandria database"}, "ground_state": {"method": "r²SCAN", "program": "dft", "energy_above_hull_meV_per_atom": 0, "band_gap_eV": 0.0, "magnetic_order": "ferromagnetic"}, "notes_on_the_results": {"notes": ["By itself the majority spin has a gap of 0.63 eV, and the minority spin one of 1.27.", "The band edges were sought over the whole zone, but the least direct gap wasn't.", "HSE06's state is the lowest that the DFT code found in a search among other orbitals, spin states and valences, in the ground state's cell and magnetic order.", "It lies 1.8 meV per atom below the state that HSE06 reaches without a search, which has no gap.", "So the result hangs on a very small difference in energy.", "Its electrons have less symmetry than the structure, which wasn't relaxed in that state.", "A distortion would probably widen the gap.", "The search can miss a lower state, and doesn't try orders of the charges or orbitals that need a larger cell.", "The gap is from a k-mesh of 75 points, and changes by under 1% on one of 196.", "The structure was relaxed as a metal's, since r²SCAN leaves it no gap."]}, "run_times": {"this_property": ["HSE06 single point (18 atoms, 75 k-points, spin-polarised): 2.6 min on 16 vCPUs (Intel Xeon).", "HSE06 search for a lower state of the electrons (18 atoms, 75 k-points, spin-polarised): 63 min on 16 vCPUs (Intel Xeon).", "HSE06 single point with a search for the band edges (18 atoms, 75 k-points, spin-polarised): 3.1 min on 16 vCPUs (Intel Xeon).", "HSE06 single point with a search for the band edges, on a denser k-mesh (18 atoms, 196 k-points, spin-polarised): 12 min on 16 vCPUs (Intel Xeon).", "Together these used 22 vCPU-hours."]}}